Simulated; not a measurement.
{"formula": "MgZnSeS", "space_group": "P3m1", "property": "Seebeck coefficient against doping and temperature", "of": {"carriers": "electrons"}, "method": {"name": "Boltzmann equation at a constant relaxation time, on HSE06's bands with spin–orbit coupling, as our own script fitted them to its levels and r²SCAN's", "program": "The DFT code and BoltzTraP2 26.3.1", "known_error": "In our only tests with gaps over 1 eV in r²SCAN, on three oxides and TiCoSb, whose gaps reach 2.2 eV, it fell short of all 14 measured coefficients, typically by a third."}, "notes": ["BoltzTraP2 interpolated the bands from 108 k-points that symmetry leaves distinct, and misses further points near the edges by about 1 meV.", "Each mass is that of one parabolic band with as many electrons and the same conductivity or Seebeck coefficient.", "The values without an axis are for grains of all orientations side by side.", "While one sign of carrier conducts, the coefficient depends on how the relaxation time changes with energy, and not on its length. The second set of values has scattering in proportion to the density of states, which in doped crystals missed measurements by more, nearly always falling short, and sometimes had the wrong sign.", "The highest power factor is sought among the dopings of 10¹⁷ to 10²¹ per cm³ that give the coefficient the carriers' own sign, and leave the Fermi level within 0.5 eV of the gap.", "Doping only moves the Fermi level in the static crystal's bands, which is crude at 10²¹ per cm³. Phonon drag and polarons are left out, and whether the crystal can be so doped or so heated isn't calculated.", "The remaining notes are on the crystal's structure and ground state.", "The gap in r²SCAN is typically 20 to 30% too narrow, by our tests."], "caution": "Some of these results are doubtful; see the notes after them.", "structure": {"cell": {"a": 3.995, "c": 6.586}, "sites": [["Mg", "1a", 0, 0, 0], ["Zn", "1b", "1/3", "2/3", 0.4793], ["Se", "1b", "1/3", "2/3", 0.8512], ["S", "1a", 0, 0, 0.3727]], "relaxed_in": "r²SCAN", "starting_structure": "a calculated one from the Open Quantum Materials Database"}, "values": {"net_doping_per_cm3": [1e+18, 1e+19, 1e+20, 1e+21], "seebeck_coefficient_microvolt_per_K": {"300 K": [-292, -120, -31, null], "600 K": [-382, -194, -62, null], "900 K": [-436, -244, -90, null]}, "seebeck_coefficient_with_scattering_by_density_of_states_microvolt_per_K": {"300 K": [-243, -84, -14, null], "600 K": [-330, -147, -30, null], "900 K": [-382, -192, -48, null]}, "seebeck_coefficient_by_axis_microvolt_per_K": {"a": {"300 K": [-292, -120, -32, null], "600 K": [-382, -194, -62, null], "900 K": [-437, -245, -91, null]}, "c": {"300 K": [-292, -119, -30, null], "600 K": [-381, -193, -60, null], "900 K": [-435, -242, -88, null]}}, "conductivity_over_relaxation_time_1e18_per_ohm_m_s": {"300 K": [0.13, 1.3, 11, null], "600 K": [0.13, 1.2, 11, null], "900 K": [0.12, 1.2, 10, null]}, "conductivity_over_relaxation_time_by_axis_1e18_per_ohm_m_s": {"a": {"300 K": [0.14, 1.3, 11, null], "600 K": [0.13, 1.3, 11, null], "900 K": [0.13, 1.2, 11, null]}, "c": {"300 K": [0.12, 1.2, 9.6, null], "600 K": [0.11, 1.1, 9.4, null], "900 K": [0.11, 1.1, 9.2, null]}}, "fermi_level_above_the_conduction_band_bottom_eV": {"300 K": [-0.02, 0.07, 0.34, null], "600 K": [-0.1, 0.04, 0.33, null], "900 K": [-0.2, 0.0, 0.32, null]}, "conductivity_mass_in_electron_masses": {"300 K": [0.21, 0.22, 0.26, null], "600 K": [0.22, 0.23, 0.26, null], "900 K": [0.23, 0.24, 0.27, null]}, "seebeck_mass_in_electron_masses": {"300 K": [0.21, 0.21, 0.22, null], "600 K": [0.21, 0.21, 0.23, null], "900 K": [0.21, 0.22, 0.23, null]}, "highest_power_factor_over_relaxation_time_1e10_W_per_m_K2_s": {"300 K": 1.9, "600 K": 5.1, "900 K": 9.1}, "doping_at_that_power_factor_per_cm3": {"300 K": 8e+18, "600 K": 2e+19, "900 K": 4e+19}, "seebeck_coefficient_at_that_power_factor_microvolt_per_K": {"300 K": -132, "600 K": -135, "900 K": -135}, "gap_of_these_bands_eV": 2.74}, "ground_state": {"method": "r²SCAN", "program": "dft", "energy_above_hull_meV_per_atom": 86, "magnetic_order": "none"}, "notes_on_the_results": {"notes": ["The bands are r²SCAN's, corrected by a fit to HSE06's own levels at 60 k-points. Near the edges the fit misses a point that is left out of it by about 1 meV, on average.", "The bands have a gap of 2.74 eV, against a gap of 2.22 eV in r²SCAN with spin–orbit coupling.", "Within 0.3 eV of their bottom, the conduction bands have minima at Γ (one valley).", "A null Seebeck coefficient at one doping is where the Fermi level would lie over 0.5 eV beyond the gap, which wasn't calculated."]}, "run_times": {"this_property": ["r²SCAN+SOC single point with band energies, 4 runs (4 atoms, 144 k-points): from 16 s (bands at 23 k-points) to 28 s (bands at 54 k-points) on 4 vCPUs (Intel Xeon), summing to 83 s.", "Gaussian-process model of a hybrid's correction to the bands, 3 runs: 1 to 2 s each on 4 vCPUs (AMD EPYC), summing to 4 s.", "HSE06+SOC single point with band energies, 2 runs (4 atoms, 75 k-points, light settings): 45 s (bands at 28 k-points) and 98 s (bands at 20 k-points) on 16 vCPUs.", "BoltzTraP2, band interpolation and Boltzmann transport (4 atoms, 12 bands, 108 irreducible k-points): 7 s on 4 vCPUs (AMD EPYC).", "BoltzTraP2, band interpolation and search for valleys (4 atoms, 12 bands, 108 irreducible k-points): 4 s on 4 vCPUs (AMD EPYC).", "Together these used 45 vCPU-minutes."]}}